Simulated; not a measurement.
{"formula": "Ru2VIn", "space_group": "P4/mmm", "property": "relaxed structure and formation energy", "method": {"name": "r²SCAN", "program": "dft", "known_error": "On alloys and other crystals with few anions or none in our tests, it missed measured formation enthalpies by 0.05 eV per atom and volumes by 1.5% on average. Its competing phases and elements may have used one too. Put on one zero, their energies agreed within 0.13 meV per atom in nine of ten, but about one magnetic run in fifty ended in another state."}, "notes": ["A learned potential took the relaxation's first steps, and DFT finished it. No distortion of lower symmetry was looked for, except any that an order of spins or orbitals brings, so the crystal may be unstable against one.", "The hull is built from a list of measured and predicted phases of these elements, in the same method. Most of those were relaxed by a learned potential and then loosely by DFT, which in a few left the potential's cell as it was.", "In our tests the cohesive energies of 22 transition metals missed by 0.4 eV per atom on average, and a compound carries its elements' errors in proportion.", "The states at the Fermi level are averaged over about 0.1 eV.", "The formation energy is relative to hcp Ru, bcc V and tetragonal In."], "structure": {"cell": {"a": 3.056, "c": 6.37}, "sites": [["Ru", "2g", 0, 0, 0.2211], ["V", "1c", 0.5, 0.5, 0], ["In", "1d", 0.5, 0.5, 0.5]], "relaxed_in": "r²SCAN", "before_relaxation": {"source": "a calculated one from the Open Quantum Materials Database", "space_group": "P4/mmm", "cell": {"a": 3.055, "c": 6.493}, "sites": [["Ru", "2g", 0, 0, 0.2187], ["V", "1c", 0.5, 0.5, 0], ["In", "1d", 0.5, 0.5, 0.5]]}}, "values": {"formation_energy_eV_per_atom": -0.277, "energy_above_hull_meV_per_atom": 0, "cohesive_energy_eV_per_atom": 5.19, "band_gap_eV": 0.0, "states_at_fermi_level_per_eV_per_atom": 0.46, "unenhanced_sommerfeld_coefficient_mJ_per_K2_per_mol_of_atoms": 1.09, "density_g_per_cm3": 10.27, "volume_Å3_per_atom": 14.88, "magnetic_order": "none", "dimensions_of_bonding": 3, "is_polar": false, "nearest_neighbours_Å": {"Ru–V": 2.58, "Ru–In": 2.8}, "neighbours": {"Ru": "4 V at 2.58 Å, 4 In at 2.80 Å and 5 Ru (1 at 2.82 and 4 at 3.06 Å)", "V": "8 Ru at 2.58 Å, 4 V at 3.06 Å and 2 In at 3.19 Å", "In": "8 Ru at 2.80 Å, 4 In at 3.06 Å and 2 V at 3.19 Å"}, "lowest_mixture_of_other_formulas": [{"formula": "V3Ru5", "space_group": "Pbam", "share_of_atoms": 0.667, "formation_energy_eV_per_atom": -0.29, "structure_is_by_analogy": true}, {"formula": "RuIn3", "space_group": "P4_2/mnm", "share_of_atoms": 0.333, "formation_energy_eV_per_atom": -0.243, "structure_is_from": "the Materials Project"}], "energy_above_that_mixture_meV_per_atom": -3}, "notes_on_the_results": {"notes": ["Learned potentials relaxed some other structures of this formula and put them higher, and DFT didn't calculate them. The nearest is in space group Fm-3m, and is estimated to lie about 60 meV per atom higher.", "The relaxed crystal is itself among the listed phases, one from OQMD.", "No lower state came from starting with parallel or opposed spins."]}, "run_times": {"relaxation_and_ground_state": ["The learned potential PET-OMat, first guess at the structure, which DFT may not use (4 atoms): 9 s on 4 vCPUs (AMD EPYC).", "r²SCAN single point, 9 runs: from 4 s (4 atoms, 512 k-points, light settings) to 18 s (8 atoms, 256 k-points, spin-polarised, light settings) on 4 vCPUs, summing to 78 s.", "r²SCAN relaxation, 2 runs (4 atoms, 6 steps): 12 s (576 k-points) and 23 s (3,388 k-points) on 4 vCPUs (Intel Xeon).", "r²SCAN single point with band energies (4 atoms, 726 k-points, bands at 325 k-points): 7 s on 4 vCPUs (AMD EPYC 9R45).", "Together these used 8.6 vCPU-minutes."]}}